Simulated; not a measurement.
{"formula": "Sc10Ge6C", "space_group": "P-31m", "property": "relaxed structure and formation energy", "method": {"name": "r²SCAN", "program": "dft", "known_error": "On alloys and other crystals with few anions or none in our tests, it missed measured formation enthalpies by 0.05 eV per atom and volumes by 1.5% on average. Its competing phases and elements may have used any of our builds. Put on one zero, their energies agreed within 0.13 meV per atom in nine of ten, but about one magnetic run in fifty ended in another state."}, "notes": ["A learned potential took the relaxation's first steps, and DFT finished it. No distortion of lower symmetry was looked for, except any that an order of spins or orbitals brings, so the crystal may be unstable against one.", "The hull is built from a list of measured and predicted phases of these elements, in the same method. Most of those were relaxed by a learned potential and then loosely by DFT, which in a few left the potential's cell as it was.", "In our tests the cohesive energies of 22 transition metals missed by 0.4 eV per atom on average, and a compound carries its elements' errors in proportion.", "The states at the Fermi level are averaged over about 0.1 eV.", "A label such as Sc1 counts that element's sites, in the structure's order.", "The formation energy is relative to hcp Sc (ferromagnetic in r²SCAN, unlike the real metal; the moments lower that metal by about 40 meV per Sc atom), diamond Ge and graphite.", "Our list of phases has no other structure of this formula, so none was compared."], "values": {"formation_energy_eV_per_atom": -0.94, "energy_above_hull_meV_per_atom": 0, "cohesive_energy_eV_per_atom": 5.13, "band_gap_eV": 0.0, "states_at_fermi_level_per_eV_per_atom": 0.52, "unenhanced_sommerfeld_coefficient_mJ_per_K2_per_mol_of_atoms": 1.23, "density_g_per_cm3": 4.6, "volume_Å3_per_atom": 19.06, "magnetic_order": "none", "dimensions_of_bonding": 3, "is_polar": false, "nearest_neighbours_Å": {"Sc–C": 2.28, "Sc–Ge": 2.76}, "neighbours": {"Sc1": "6 Ge at 2.84 Å and 8 Sc (2 at 2.96 and 6 at 3.41 Å)", "Sc2": "6 Ge at 2.85 Å and 8 Sc (2 at 2.96 and 6 at 3.52 Å)", "Sc3": "1 C at 2.28 Å, 5 Ge at 2.76 to 3.38 Å and 8 Sc at 3.19 to 3.52 Å", "Ge": "9 Sc at 2.76 to 3.38 Å and 2 Ge at 3.36 and 3.39 Å", "C": "6 Sc at 2.28 Å [CSc₆ octahedron]"}, "lowest_mixture_of_other_formulas": [{"formula": "Sc15Ge9C", "space_group": "P6_3mc", "share_of_atoms": 0.654, "formation_energy_eV_per_atom": -0.937, "structure_is_by_analogy": true}, {"formula": "Sc4Ge2C", "space_group": "I4/mmm", "share_of_atoms": 0.229, "formation_energy_eV_per_atom": -0.89, "structure_is_from": "OQMD"}, {"formula": "Sc5Ge4", "space_group": "Pnma", "share_of_atoms": 0.118, "formation_energy_eV_per_atom": -0.927, "structure_is_from": "the Materials Project"}], "energy_above_that_mixture_meV_per_atom": -15}, "structure": {"cell": {"a": 7.945, "c": 5.927}, "sites": [["Sc", "2c", "1/3", "2/3", 0], ["Sc", "2d", "1/3", "2/3", 0.5], ["Sc", "6k", 0.232, 0, 0.2276], ["Ge", "6k", 0.3988, 0, 0.7515], ["C", "1a", 0, 0, 0]], "relaxed_in": "r²SCAN", "before_relaxation": {"source": "a guess, made by putting other elements into another crystal's structure, and relaxing or resizing it with learned potentials", "space_group": "P-31m", "cell": {"a": 7.931, "c": 5.921}, "sites": [["Sc", "2c", "1/3", "2/3", 0], ["Sc", "2d", "1/3", "2/3", 0.5], ["Sc", "6k", 0.2315, 0, 0.2305], ["Ge", "6k", 0.4004, 0, 0.7504], ["C", "1a", 0, 0, 0]]}}, "notes_on_the_results": {"notes": ["The relaxed crystal is itself among the listed phases, one built by analogy with a form of Nb₁₀Ge₆C.", "No lower state came from starting with parallel or opposed spins."]}, "run_times": {"relaxation_and_ground_state": ["The learned potential PET-MAD, first guess at the structure, which DFT may not use (17 atoms): 15 s on 4 vCPUs (AMD EPYC).", "r²SCAN single point, 2 runs (17 atoms): 15 s (150 k-points, light settings) and 21 s (36 k-points, spin-polarised) on 4 vCPUs (AMD EPYC).", "r²SCAN single point, 9 runs: from 10 s (17 atoms, 150 k-points, spin-polarised, light settings) to 52 s (34 atoms, 75 k-points, spin-polarised, light settings) on 16 vCPUs (AMD EPYC), summing to 2.9 min.", "r²SCAN relaxation (17 atoms, 175 k-points, 5 steps): 15 s on 16 vCPUs (AMD EPYC).", "r²SCAN single point with band energies (17 atoms, 175 k-points, bands at 95 k-points): 17 s on 16 vCPUs (AMD EPYC).", "Together these used 59 vCPU-minutes."]}}